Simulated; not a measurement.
{"formula": "La3NiAlS7", "space_group": "P6_3", "property": "barrier to an ion's migration", "of": {"ion": "S", "charge": -2, "mechanism": "vacancy", "path": "the easiest"}, "method": {"name": "r²SCAN in a supercell, on paths from nudged elastic bands in the learned potential PET-OMat", "program": "The DFT code, with UPET 0.3.1 and ASE 3.30 for the paths", "known_error": "For doubly charged ions in magnets we have compared only two barriers with measurements, and r²SCAN+U was within the measured range for Co in CoO, and 0.4 eV above it for Ni in NiO, where half of that came from a saddle that ended in a higher electronic state."}, "notes": ["The barrier is the least energy, above the lowest form of one isolated vacancy, at which the hops that were found join into an endless path. The energy to make the vacancy, its binding to other defects, and zero-point motion are left out.", "The supercell has 48 atoms and repeats every 10.1 Å, with the crystal's lattice held. The vacancy is made by removing S²⁻, against a uniform background charge, so no polaron goes with it.", "The potential's own figures come from structures that the learned potential PET-OMat relaxed and DFT didn't. The potential was trained on PBE, and has no notion of charge.", "The limiting hop is that of DFT's path, and needn't be the one that sets the potential's own barrier.", "PET-OMat takes no spins as input, and learned mostly from parallel ones.", "An element's sites are numbered in the order in which the structure lists them.", "The search follows a limited number of forms and hops, and can miss a lower path.", "Fixed settings of the search for hops, unless a run says otherwise: BFGS relaxes the defect's forms to 0.015 eV/Å or for 150 steps, whichever comes first. Each hop is first relaxed halfway along, in up to 5 of the roomiest ways past the atoms in between. Only hops that may bear on a barrier, and a few more, get a band, by one of those ways. Another way gets one only if its middle lies below that band's top, so a lower way can be missed. A band starts with 5 to 9 images between its ends, and has springs of 1 eV/Å² and the improved tangent. FIRE moves it to 0.3 eV/Å or for 25 steps, and then, with its top image climbing and looser limits for the others, to 0.04 eV/Å or for 80 steps. A band that passes a resting place is split there. A top image that hasn't settled is then moved on its own, by BFGS. A hop is given up if its ends relax to other places, if over 0.12 eV/Å is left on its top image, or if an atom jumps over 2.2 Å between images. In a larger cell BFGS relaxes each form and saddle to 0.01 eV/Å or for 110 steps, with a saddle kept from moving along its unstable mode, or along its band if none is found. It counts as lost there if its fastest atom's distance to one of its 4 nearest neighbours changes by over 0.3 Å. Any band still running 120 minutes into the search is stopped, and so is any relaxation at 180 minutes.", "Fixed settings of the denser bands in PET-OMat: up to 12 hops that still have no saddle, and may decide the easiest path or the barrier that was asked for, get such bands from two starts, and keep the lower. Those have 7 to 35 images between their ends, whatever number the run has set, and springs of 5 eV/Å². FIRE moves them whole for up to 250 steps, and only then do their top images climb, by BFGS. They are given up 220 minutes into the search, and in this potential the search's other two limits on time are 180 minutes longer than usual.", "Fixed settings of DFT's correction of a hop: it takes up to 10 quasi-Newton steps, which start from the potential's force constants and move no atom over 0.2 Å. They end once the next is predicted to change the energy by under 0.02 eV, or 0.06 after the last that is allowed, and that change is added. A saddle whose first forces reach 0.15 eV/Å (rms) is also tested by a step off it, if any step is left.", "The remaining notes are on the crystal's structure and ground state.", "r²SCAN can choose the wrong magnetic order, or give one to a crystal that really has none."], "caution": "Some of these results are doubtful; see the notes after them.", "values": {"barrier_eV": 1.19, "path_crosses_the_crystal": "in the ab plane", "hops_calculated_in_DFT": [{"between": "S3 and S3", "length_Å": 3.59, "direction": "in the ab plane", "saddle_above_the_lowest_form_eV": 0.94}, {"between": "S3 and S2", "length_Å": 3.66, "saddle_above_the_lowest_form_eV": 0.95}, {"between": "S3 and S2", "length_Å": 3.96, "saddle_above_the_lowest_form_eV": 1.06}, {"between": "S2 and S2", "length_Å": 3.41, "direction": "in the ab plane", "saddle_above_the_lowest_form_eV": 1.19}, {"between": "S2 and S2", "length_Å": 3.64, "saddle_above_the_lowest_form_eV": 1.43}, {"between": "S2 and S2", "length_Å": 3.64, "saddle_above_the_lowest_form_eV": 1.49}, {"between": "S3 and S2", "length_Å": 3.63, "direction": "along ⟨1 −1 1⟩", "saddle_above_the_lowest_form_eV": 1.77}], "energy_above_the_lowest_form_eV": {"S3": 0.0, "S2": 0.33}, "neighbours_of_the_moving_ion": {"at_the_limiting_saddle": "2 Ni at 2.17 to 2.22 Å and 1 La at 2.80 Å", "nearest_other_atom_there": "S at 3.33 Å", "nearest_Ni_there_had_they_not_moved": "1.73 to 1.89 Å", "nearest_Ni_when_it_is_on_its_lattice_site": "2 at 2.46 to 2.53 Å"}, "by_the_learned_potential_alone": {"barrier_without_size_correction_eV": 0.87, "energies_along_the_limiting_hop_without_size_correction_eV": [0.04, 0.23, 0.46, 0.76, 0.45, 0.28, 0.01], "limiting_hop_bows_by_Å": 0.2}}, "structure": {"cell": {"a": 10.134, "c": 6.13}, "sites": [["La", "6c", 0.1439, 0.3736, 0], ["Ni", "2a", 0, 0, 0.3053], ["Al", "2b", "1/3", "2/3", 0.4229], ["S", "2b", "1/3", "2/3", 0.7846], ["S", "6c", 0.0875, 0.2227, 0.5644], ["S", "6c", 0.0999, 0.579, 0.2793]], "relaxed_in": "r²SCAN", "starting_structure": "a calculated one from the Materials Project"}, "ground_state": {"method": "r²SCAN", "program": "dft", "energy_above_hull_meV_per_atom": 0, "magnetic_order": "antiferromagnetic"}, "notes_on_the_results": {"notes": ["As the potential relaxes it in this supercell, without DFT, the vacancy is lowest at S2. It is 0.25 eV higher at S3 (1 atom of Al has moved 1.1 Å) and 1.68 eV higher at S1.", "The potential, which knows no charge, moves atoms of another element by over 0.7 Å, so DFT also started the charged vacancy without that move. From both starts DFT left those atoms in the same places, to within 0.6 Å, though these needn't be where the potential put them.", "The potential's figures are counted from its own lowest form, which it puts 0.25 eV below the one that is lowest in r²SCAN.", "The barrier isn't corrected for the strain between the defect and its periodic copies, which is often worth 0.1 eV. The potential's correction, from a cell of 288 atoms (17.6 Å), wasn't applied, since the potential misses r²SCAN's energy for a form or saddle here by over 0.2 eV. With the larger cell's energies, the potential's own barrier would go from 0.87 to 0.98 eV. No elastic band was run there, and its forms and saddles were only relaxed again, so one of them may have turned into another. By a sum over point charges, the charge's interaction with its copies makes the barrier too high by about 1.0 eV divided by the static permittivity, which wasn't calculated.", "The supercell's net moment is 0.0 μB with the vacancy at rest, and 0.0 at the saddle. Each was started from one pattern of spins, and other states of the spins or orbitals, which weren't searched, could shift the barrier.", "On the potential's vacancy and saddle, r²SCAN found forces of 0.39 eV/Å (rms). Relaxing them in r²SCAN moved atoms by up to 0.33 Å. That took 3 steps for the vacancy and 5 steps for the saddle.", "Of 14 candidate hops, the potential has a finished band for 9. With no correction for the cell's size, it has the limiting hop's top at 0.76 eV. The lowest hops that this calculation left to the potential are one from S3 to S3, of 3.58 Å, with its top at 1.77 eV; one from S3 to S1, of 3.73 Å, at 1.93 eV. Those with no finished band include one from S3 to S1, of 3.81 Å, whose roughly relaxed middle lies at 1.35 eV (though its saddle is probably over 1.68).", "No barrier is given for all three directions, since one candidate hop's saddle wasn't reached or wasn't sought, and the learned potential's rough energy halfway along it, 1.61 eV in this supercell, leaves open that this hop gives a lower path, once 0.37 eV is allowed for that energy's error.", "In the supercell the potential has 0.87 eV for the saddle that limits its own easiest path, and on the same structures, with no atom moved, a second potential, MACE-MPA-0, has 0.73 eV.", "The remaining notes are on the crystal's structure and ground state.", "Without a U, the gap in r²SCAN of a compound with moments on an open d shell can be several times too narrow."]}, "run_times": {"this_property": ["The learned potential PET-OMat, relaxations and nudged elastic bands for a vacancy's hops, then single points of the smaller cell in MACE-MPA-0 (47 atoms, at least 9 paths, minima and saddles relaxed again with 287 atoms): 9.2 min on 16 vCPUs (AMD EPYC).", "The learned potential PET-OMat, finite-difference Hessian to precondition DFT's steps, 10 runs (47 atoms): 16 to 35 s each on 4 vCPUs, summing to 4.3 min.", "r²SCAN single point, 62 runs (47 atoms, 1 k-point, spin-polarised, charged cell): 28 to 83 s each on 4 vCPUs (AMD EPYC), summing to 41 min.", "Together these used 5.5 vCPU-hours."]}}